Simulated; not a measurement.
{"formula": "Ba2ZnWO6", "space_group": "Fm-3m", "property": "the electronic and static permittivities, Born charges and optical vibrations at Γ", "method": {"name": "the dielectric response, starting from the crystal as relaxed in PBE+D3", "program": "our DFT code", "run_in": "PBE+D3", "as_run": ["Our DFT code calculated the response to a field and the vibrations at Γ by perturbation theory in PBE+D3, for the relaxed crystal."], "by_quantity": ["birefringence: PBE+D3, of the electrons alone, at long wavelengths; in size", "refractive index: PBE+D3, of the electrons alone, at long wavelengths"], "in_general": "Perturbation theory gives the electronic permittivity and, except in most magnets, the Born charges. Where it can't take the ground state's functional, another stands in. Harmonic vibrations give the ions' part. Against measurements, r²SCAN's electronic permittivity was typically 5% off (HSE06's 2%), at worst 31% high or 66% low, and the top frequency 3%. Across 120 crystals, r²SCAN's static permittivity was typically 4% off below 20, and 21% above. Our DFT code gives the electrons' response and force constants. A repeat uses VASP. Our own scripts take slopes where runs give only forces or Berry phases, impose symmetry and sum rules, find the modes, and apply Gonze and Lee's formulas."}, "notes": ["Our DFT code calculated the response to a field and the vibrations at Γ by perturbation theory in PBE+D3, for the relaxed crystal."], "values": {"electronic_permittivity": 4.92, "static_permittivity": 34.5, "refractive_index": 2.219, "birefringence": 0, "lowest_optical_vibration_at_Γ_in_cm⁻¹": 101, "highest_vibration_at_Γ_without_the_longitudinal_shift_in_cm⁻¹": 796, "highest_vibration_at_Γ_with_the_longitudinal_shift_in_cm⁻¹": 796}, "structure": {"cell": {"a": 8.14}, "sites": [["Ba", "8c", 0.25, 0.25, 0.25], ["Zn", "4a", 0, 0, 0], ["W", "4b", 0.5, 0.5, 0.5], ["O", "24e", 0.2623, 0, 0]], "relaxed_in": "PBE+D3", "starting_structure": "a calculated one from the Materials Project"}, "notes_on_the_results": {"notes": ["Electronic permittivity ε∞, with the ions held: 4.92. Well below the gap and above the vibrations, the mean gives a refractive index of 2.219.", "Born charges in e, as means over directions: Ba +2.85, Zn +3.24, W +7.01, O −2.66 (principal values −4.16, −1.90 and −1.90).", "Static permittivity, with the ions free and the cell held: 34.5. Of the 29.6 that the ions add to the mean, 14.8 comes from the vibration at 150 cm⁻¹ (kinetic energy 79% Zn and 19% O), 8.13 from that at 122 cm⁻¹ (55% Ba, 24% W and 17% O) and 5.32 from that at 289 cm⁻¹ (52% O and 42% W). The polar vibrations' mean frequency, weighted by what each adds and taken over inverse squares, is 153 cm⁻¹.", "Optical vibrations at Γ, without the longitudinal shift, in cm⁻¹: 101 (×3), 114 (×3), 122* (×3), 150* (×3), 241 (×3), 289* (×3), 412 (×3), 529 (×2), 566* (×3), 796. Those marked * are infrared-active. The lowest one's kinetic energy is 100% O, and the highest one's 100% O. With the field that a long polar wave brings, the polar vibrations reach 688 cm⁻¹ at most, so the highest frequency is still the 796 of one that isn't polar."]}, "run_times": {"this_calculation": ["Our DFT code, PBE+D3 DFPT Γ-point phonons, permittivity and Born charges with their ground state (10 atoms, 4×4×4 k-mesh, 4×4×4 k-mesh for the field's response in a reduced basis): 68 s on 4 vCPUs (AMD EPYC)."]}}